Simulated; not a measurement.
{"formula": "Mg2HfIn4", "space_group": "Cmmm", "property": "orbital make-up of the electronic states", "method": {"name": "r²SCAN, with Löwdin's projections of the states", "program": "our DFT code", "known_error": "In our tests on 61 crystals, our DFT code and VASP agreed within 0.05 eV on a centre and 1 point on a share nine times in ten, but another choice of orbitals often changes a share by 10 to 60% of itself, and typically moves a centre by 0.1 eV, or by 0.3 for an early metal's d and 0.7 for a metal's p."}, "notes": ["Our DFT code projects the states on free atoms' orbitals, made orthogonal by Löwdin's method, and our own script averages over energy, so counts and shares are approximate.", "A shell's centre is the mean energy of the middle 80% of its filled states, over all its element's atoms, and its marks are the means around their 10% and 90% points. Its count includes its share of the bonds, so a formally empty shell has one too.", "Energies are from the Fermi level, and states are counted down to −17 eV. A shell may have gaps between its marks, so its centre is a mean and needn't be a level. Weight in a distant band can pull a mark far out, and the centre too.", "Densities of states are of both spins, and are converged to about 5%, except beside narrow peaks and in dips. Those at the Fermi level are averaged over about 0.1 eV, so beside a steep edge they take in its tail.", "The rest of the states lies in shells that aren't named, such as most elements' outer s, or in no orbital, as between the atoms. Most metals' empty p shells aren't projected on, so their neighbours' counts and shares take in part of that weight.", "These states are calculated without spin–orbit coupling, which would split Hf 5d and In 5p."], "structure": {"cell": {"a": 8.341, "b": 8.963, "c": 4.495}, "sites": [["Mg", "4g", 0.2091, 0, 0], ["Hf", "2c", 0.5, 0, 0.5], ["In", "4f", 0.25, 0.25, 0.5], ["In", "4i", 0, 0.2755, 0]], "relaxed_in": "r²SCAN", "starting_structure": "a calculated one from the Alexandria database"}, "values": {"filled_shells": {"Hf 5d": {"electrons_per_atom": 3.4, "centre_eV": -1.85, "lower_mark_eV": -5.2, "upper_mark_eV": -0.3}, "In 5s": {"electrons_per_atom": 1.2, "centre_eV": -5.72, "lower_mark_eV": -8.5, "upper_mark_eV": -2.1}, "In 5p": {"electrons_per_atom": 2.4, "centre_eV": -2.91, "lower_mark_eV": -6.9, "upper_mark_eV": -0.7}}, "states_at_the_fermi_level_per_eV_per_atom": 0.36, "mean_states_per_eV_per_atom_in_ranges_from_the_fermi_level": {"−1.5 to 0 eV": 0.49, "−0.3 to 0 eV": 0.4, "0 to 0.3 eV": 0.32, "0 to 1.5 eV": 0.43}, "shares_at_the_fermi_level_percent": {"In 5p": 41, "Hf 5d": 40, "In 5s": 8, "the rest": 11}, "states_at_the_fermi_level_per_eV_per_atom_of_its_element": {"Hf 5d": 1.0, "In 5s": 0.052, "In 5p": 0.26}}, "ground_state": {"method": "r²SCAN", "program": "our DFT code", "energy_above_hull_meV_per_atom": 53, "magnetic_order": "none"}, "notes_on_the_results": {"notes": ["Within 1.5 eV of the Fermi level the density of states, per eV and atom and averaged over about 0.1 eV, is highest (0.59) at the lower end of that range. Within 1.5 eV of the Fermi level it is lowest (0.32) at +0.15 eV."]}, "run_times": {"this_property": ["Our DFT code, r²SCAN single point with density of states (7 atoms, 288 k-points, 1,815-point k-mesh for the density of states): 13 s on 16 vCPUs (AMD EPYC)."]}}